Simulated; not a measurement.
{"formula": "PrCuGe2", "space_group": "Cmcm", "property": "surface energy and work function", "of": {"face": "(0 0 1)", "termination": "PrCuGe2, with PrCuGe2 at 2.10 Å beneath it as cut"}, "method": {"name": "r²SCAN on a slab", "program": "our DFT code", "known_error": "In our r²SCAN tests, work functions were 0.2 eV too low on average and up to 0.7 (37 faces of 16 crystals), and five elements' mean surface energies within 21% of measurement; compounds' are untested."}, "notes": ["The surface stress is rough: in our test on one face of a metal, it went from 0.8 to 1.9 N/m with the mesh and the thickness.", "The cut breaks 16.2 Pr–Ge (3.21 to 3.26 Å), 10.8 Pr–Cu (3.26 Å), 5.4 Cu–Ge (2.47 Å) and 2.7 Ge–Ge (2.50 Å) bonds per nm², for the two new faces together.", "The slab is bare and stoichiometric. A learned potential (PET-OMat) chose its cut and starting positions, from which r²SCAN relaxed it. A reconstruction may have been missed, and no other thickness was tried.", "The remaining notes are on the crystal's structure and ground state.", "Pr is calculated as trivalent, with its 4f electrons held in the core, so their moment and levels are left out. Its PAW file is pslibrary's, regenerated with an added f projector that was set by agreement with VASP."], "values": {"surface_energy_J_per_m2": 0.95, "work_function_eV": 3.84, "tensile_surface_stress_averaged_over_directions_N_per_m": 1.6, "outer_atoms_move_out_from_slab_middle_A": {"Pr": -0.14, "Cu": -0.1, "Ge": 0.02}}, "structure": {"cell": {"a": 4.304, "b": 17.265, "c": 4.211}, "sites": [["Pr", "4c", 0, 0.1046, 0.25], ["Cu", "4c", 0, 0.3233, 0.25], ["Ge", "4c", 0, 0.4608, 0.25], ["Ge", "4c", 0, 0.751, 0.25]], "relaxed_in": "r²SCAN", "starting_structure": "a calculated one from the Materials Project", "slab": {"atoms": 24, "thickness_A": 12.6, "surface_cell": {"a": 4.3, "b": 8.9, "gamma": 76.0}}}, "ground_state": {"method": "r²SCAN", "program": "our DFT code", "energy_above_hull_meV_per_atom": 0, "magnetic_order_without_4f_moments": "none"}, "run_times": {"this_property": ["The learned potential PET-OMat, first guess at the structure, which DFT may not use (8 atoms): 9 s on 4 vCPUs (Intel Xeon).", "The learned potential PET-OMat, screening and relaxations of candidate slabs, 3 runs (at most 112 atoms): from 35 s (1 face) to 2.7 min (13 faces) on 16 vCPUs (AMD EPYC), summing to 3.9 min.", "Our DFT code, r²SCAN relaxation in a fixed cell, 2 runs (cell with vacuum): 44 s (32 atoms, 24 k-points, 6 steps) and 54 s (16 atoms, 81 k-points, 4 steps) on 16 vCPUs (Intel Xeon).", "Our DFT code, r²SCAN relaxation in a fixed cell (24 atoms, 45 k-points, cell with vacuum, 5 steps): 4.2 min on 4 vCPUs (Intel Xeon Platinum 8488C).", "Our DFT code, r²SCAN single point, 4 runs: from 93 s (8 atoms, 1,456 k-points) to 3.1 min (32 atoms, 54 k-points, cell with vacuum) on 4 vCPUs, summing to 10 min.", "Our DFT code, r²SCAN single point, 2 runs: 24 s (8 atoms, 1,352 k-points) and 48 s (16 atoms, 169 k-points, cell with vacuum) on 16 vCPUs (Intel Xeon).", "Together these used 2.7 vCPU-hours.", "These runs were for 3 cuts of its faces together."]}}